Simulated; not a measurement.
{"formula": "TiIrPtAl", "space_group": "I-4m2", "property": "Mössbauer parameters", "of": {"nucleus": "193Ir"}, "method": {"name": "r²SCAN", "program": "dft", "known_error": "These runs use's own PAW data, which differ from the ground state's."}, "notes": ["Spin–orbit coupling is left out, which can move the gradients at and beside Ir and Pt. In our tests it moved some heavy elements' by next to nothing, and Bi's in Bi₂Se₃ by over half.", "The line was fitted to shifts from −2.26 to +0.26 mm/s, so one outside that range may be further off."], "values": {"sites": {"Ir": {"isomer_shift_mm_per_s": 0.28, "quadrupole_splitting_mm_per_s": -1.18, "Vzz_1e21_V_per_m2": -7.67, "asymmetry": 0, "Vzz_axis": "along c"}}}, "structure": {"cell": {"a": 4.007, "c": 7.249}, "sites": [["Ti", "2a", 0, 0, 0], ["Ir", "2c", 0, 0.5, 0.25], ["Pt", "2d", 0, 0.5, 0.75], ["Al", "2b", 0, 0, 0.5]], "relaxed_in": "r²SCAN", "starting_structure": "a calculated one from the Alexandria database"}, "ground_state": {"method": "r²SCAN", "program": "dft", "energy_above_hull_meV_per_atom": 8, "magnetic_order": "none"}, "notes_on_the_results": {"notes": ["The parameters are for atoms at rest. Velocities are for the γ ray of 73 keV. The splitting has the sign of eQVzz, for the ground level's tabulated quadrupole moment Q of +751 mb (Stone, IAEA, INDC(NDS)-0833, 2021).", "By Löwdin's projections in the DFT code, Ir's d orbitals hold 8.08 electrons, and dxy + dx²−y² − (dxz + dyz)/2 − dz² is −0.11, with z along the axis of Vzz. These counts move charge from anions to cations, so they compare only between sites with like neighbours, and to about 0.03 electron. A positive imbalance makes Vzz more positive, but uneven p orbitals, which aren't counted, often outweigh it.", "The isomer shift is against Ir metal, from the density at the nucleus by a straight line that is fitted to the measured shifts of 7 sites. So few sites make the known error itself unsure, and five of them are complex ions, which we calculated in salts of our own choice."]}, "run_times": {"this_property": ["r²SCAN single point with electric field gradients (4 atoms, 18,000 k-points): 2.6 min on 4 vCPUs (Intel Xeon).", "r²SCAN single point with electric field gradients on a coarser k-mesh as a check (4 atoms, 6,400 k-points): 20 s on 4 vCPUs (Intel Xeon).", "r²SCAN single point (4 atoms, 3,456 k-points): 22 s on 4 vCPUs (AMD EPYC).", "Together these used 13 vCPU-minutes."]}}